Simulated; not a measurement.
{"formula": "InGaAlSb3", "space_group": "Imm2", "property": "point defect", "of": {"defect": "Sn on In's site"}, "method": {"name": "HSE06 supercell at one k-point, with the atoms held where r²SCAN+rVV10 left them after a search in PBEsol, and corrected for its size", "program": "VASP 6.6.1, with our DFT code for the band gap and the permittivities, and pydefect 0.10.1 for the correction"}, "notes": ["Charges from +1 to −3 were calculated, in a supercell of 54 atoms whose images lie 13.3 Å apart. There, at one mean-value k-point, away from Γ, VASP relaxed 21 defect structures with PBEsol, and then, with r²SCAN+rVV10, the best at each charge that the defect held. A relaxation stops, often at its first step in the second functional, once it is predicted to gain under 4 meV more in the first or 8 meV in the second, and that gain is counted. One that runs out of steps may have up to 50 meV left. The size correction (after Kumagai and Oba) uses a static permittivity of 14.6 to 14.9 by axis.", "Only the nearest neighbours are listed, so longer bonds may be left out.", "A shallow level's depth isn't the hybrid's own, since the model takes its mass and permittivity from the study in r²SCAN.", "The remaining notes are on the crystal's structure and ground state.", "Without spin–orbit coupling, a narrow gap in r²SCAN+rVV10 of a compound of Sb, Te, Hg or Tl can be too wide as well as too narrow.", "With spin–orbit coupling a gap in r²SCAN+rVV10 is usually too narrow, so it needn't be nearer the real one than the gap without."], "values": {"host_band_gap_eV": 0.95, "stable_charges": [1, 0], "transition_levels": [{"charges": "+1/0", "above_valence_band_eV": 0.95, "below_conduction_band_eV": 0.0, "kind": "shallow donor"}]}, "structure": {"cell": {"a": 4.417, "b": 4.424, "c": 18.834}, "sites": [["In", "2a", 0, 0, 0], ["Ga", "2a", 0, 0, 0.3305], ["Al", "2a", 0, 0, 0.6705], ["Sb", "2b", 0, 0.5, 0.2509], ["Sb", "2b", 0, 0.5, 0.5911], ["Sb", "2b", 0, 0.5, 0.9095]], "relaxed_in": "r²SCAN+rVV10", "starting_structure": "a calculated one from the Materials Project"}, "ground_state": {"method": "r²SCAN+rVV10", "program": "our DFT code", "energy_above_hull_meV_per_atom": 13, "magnetic_order": "none"}, "notes_on_the_results": {"notes": ["VASP then ran HSE06 on three of the defect's structures and on the perfect cell, with the atoms held. Those are the states that were stable in r²SCAN or might become so, and the hybrid hasn't tested any other charge. The valence-band top is the perfect cell's highest level, moved by r²SCAN's step from its k-point to the true top, and the gap of 0.9 eV is HSE06's by our DFT code. These values leave out spin–orbit coupling, which narrows the ground state's gap by 0.20 eV.", "As the Fermi level rises through the gap, the defect's charge goes from +1 to 0. (+1/0) is shallow: no deeper state of its electron was found, and a hydrogen-like model with a calculated band mass of 0.088 free-electron masses binds it by under 0.01 eV. No negative state was found to be stable in the gap (though the crossing (+1/−1) lies only 0.37 eV inside the conduction band).", "Counting from the valence-band top, the study from r²SCAN+rVV10's energies, in the same gap, has (+1/0) shallow, under 0.01 eV from the conduction-band bottom by a hydrogen-like model.", "At a charge of +1, it has 4 Sb at 2.82 Å, where In had 4 Sb at 2.79 Å."], "on_the_method": {"known_error": "Twenty donors' levels were 0.13 eV from measured ones on average, but the eight deeper than 0.1 eV were 0.3 off and the worst 1.2."}}, "run_times": {"this_property": ["Our DFT code, r²SCAN single point, 2 runs (6 atoms): 11 s (48 k-points) and 31 s (200 k-points) on 4 vCPUs (AMD EPYC).", "Our DFT code, r²SCAN single point with band energies, 2 runs (6 atoms, 147 k-points): 13 s (bands at 4 k-points) and 29 s (bands at 110 k-points) on 4 vCPUs (AMD EPYC).", "Our DFT code, HSE06 single point with band energies (6 atoms, 72 k-points, bands at 2 k-points): 49 s on 16 vCPUs (AMD EPYC).", "Our DFT code, r²SCAN single point with band energies (6 atoms, 147 k-points, bands at 4 k-points): 10 s on 4 vCPUs (AMD EPYC).", "Our DFT code, r²SCAN DFPT Γ-point phonons, permittivity and Born charges with their ground state (6 atoms, 200 k-points, further k-points of its own for the field's response): 73 s on 16 vCPUs (AMD EPYC).", "pydefect, finite-size charge corrections, 31 runs: 2 to 3 s each on 4 vCPUs, summing to 74 s.", "Its runs, timed or not, include those on the perfect crystal, and the semilocal search for the defect's structures."]}}